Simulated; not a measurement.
{"material": "amorphous Ta₅₂Ga₂₆Ti₂₂ oxide", "nominal_atomic_percent": {"Ga": 8.31, "O": 68.05, "Ta": 16.61, "Ti": 7.03}, "how_its_cells_were_made": "The learned potential PET-MAD-S 1.6 cooled 6 melts of about 98 atoms (starting temperature 3800 to 4300 K) at 85 to 94 K/ps, with its pressure corrected to DFT's, to 45% of their starting temperature, and then to 300 K in a few ps. VASP, in r²SCAN+rVV10 without spin, then relaxed each glass's atoms and volume at 0 K. Springs kept the hot anions from pairing. So fast a quench leaves more disorder than a real glass has, and the composition may really crystallise or unmix.", "cells": 6, "density": {"method": "The volume that VASP's r²SCAN+rVV10 gave after the learned potential's quench.", "known_error": "It was 4% from the measured density (root mean square) in 45 oxide glasses and dense films.", "g_per_cm3": 6.38}, "thermal_conductivity": {"method": "Calculated by the harmonic theory of Allen and Feldman, in r²SCAN+rVV10 without spin, by our plane-wave PAW DFT code. That relaxed each cell's atoms again at its volume, to 0.003 eV/Å, and found its force constants by perturbation theory, at 500 eV and Γ. They were interpolated to 4×4×4 wavevectors, with the long-ranged forces of the Born charges. A mode's diffusivity sums its couplings to the others by the heat flux, and we gave that sum's delta function a Gaussian's standard deviation of 1.1 to 1.2 meV, which is four spacings of the lower half of the modes. The modes have Bose–Einstein statistics, and the structure is frozen at every temperature. Anharmonicity, the long free paths of sound waves, any electrons' heat and a film's interfaces are left out.", "known_error": "It usually reads low, and it failed its check on films. For about 55 bulk oxide glasses at room temperature, it gave a median 0.8 of the measured value, and 0.65 to 1.1 for eight in ten. About a quarter of those were measured as diffusivities, which we multiplied by our own heat capacities. For 19 oxide and nitride films the median was 0.8 too, but that range was 0.5 to 1.6, and it predicted the changes between one laboratory's films no better than assuming none. In–Zn and In–Ga–Zn oxides read 0.45 to 0.75, and no oxide of Hf or Zr could be checked. Other temperatures are nearly unchecked, and the cold values can be much lower still, as Si₃N₄'s was at 100 K.", "numerical_tests": "In tests on three to fourteen oxide cells each, other k-points, a higher cutoff or HSE06 moved the value at 300 K by under 2%. Twice the atoms moved Al₂O₃'s by 2%, and SiO₂'s by −1 ± 8%. VASP's force constants, with our own sum, agreed within 3% in two cells.", "cautions": ["Some of these results are doubtful; see the notes after them."], "at_300_k_w_per_m_k": 0.754, "its_standard_error_over_the_cells": 0.004, "by_cell_at_300_k_w_per_m_k": {"1": 0.762, "2": 0.752, "3": 0.751, "4": 0.771, "5": 0.743, "6": 0.747}, "thermal_diffusivity_at_300_k_mm2_per_s": 0.323, "by_temperature_w_per_m_k": {"100 K": 0.388, "150 K": 0.527, "200 K": 0.627, "250 K": 0.7, "300 K": 0.754, "400 K": 0.825, "500 K": 0.867, "600 K": 0.892}, "notes_on_the_results": {"cautions": ["In cell 2, some interpolated modes away from Γ are imaginary, and are left out."]}}, "minimum_thermal_conductivity": {"method": "Cahill and Pohl's formula, for comparison, with the speeds of sound from Voigt's averages of VASP's r²SCAN+rVV10 elastic constants. For those a learned potential proposed how the ions follow a strain.", "known_error": "For about 75 oxides and nitrides, the value at 300 K was a median 1.0 times the measured one, and 0.7 to 1.6 for eight in ten. Such cells' Young's moduli average about a fifth under the measured ones, so the speeds are probably a tenth low.", "longitudinal_and_transverse_speeds_km_per_s": [4.31, 2.38], "at_300_k_w_per_m_k": 0.84, "at_high_temperature_w_per_m_k": 0.91}, "thermodynamics": {"method": "Our harmonic sums over the same r²SCAN+rVV10 modes of our DFT code, at constant volume.", "known_error": "They weren't checked against measurements. They leave out anharmonicity, expansion, the glass transition and the configurational entropy.", "heat_capacity_j_per_g_k": {"100 K": 0.154, "150 K": 0.23, "200 K": 0.288, "250 K": 0.333, "300 K": 0.366, "400 K": 0.411, "500 K": 0.438, "600 K": 0.454}, "vibrational_entropy_at_300_k_j_per_k_and_mole_of_atoms": 19.6, "zero_point_energy_mev_per_atom": 72.5}, "vibrations": {"method": "Our sums over the same harmonic r²SCAN+rVV10 modes and Allen–Feldman diffusivities of our DFT code, with the cells pooled. A participation ratio is 1 where all atoms share a mode's energy equally.", "known_error": "They weren't checked against measurements. In four cells of various glasses, VASP's wavenumbers agreed within about 5 cm⁻¹ (root mean square). So small a cell describes the lowest band poorly, and overstates a localised mode's participation ratio.", "columns": ["per cent of the modes", "their mean diffusivity in mm²/s", "per cent of the conductivity at 300 K", "their mean participation ratio at Γ", "per cent of the infrared intensity at Γ, by the Born charges of every cell"], "by_wavenumber_per_cm": {"0 to 100": [9.8, 0.537, 22.0, 0.26, 0.6], "100 to 200": [17.3, 0.36, 25.2, 0.38, 4.4], "200 to 300": [17.1, 0.324, 20.7, 0.41, 12.1], "300 to 400": [13.6, 0.272, 12.5, 0.37, 13.0], "400 to 500": [11.7, 0.197, 6.8, 0.27, 13.6], "500 to 600": [9.1, 0.201, 4.5, 0.21, 17.6], "600 to 700": [7.6, 0.25, 3.8, 0.19, 19.6], "700 to 800": [5.3, 0.29, 2.4, 0.22, 9.5], "800 to 900": [4.4, 0.289, 1.6, 0.18, 5.8], "900 to 1000": [3.6, 0.18, 0.6, 0.11, 3.2], "1000 to 1100": [0.5, 0.054, 0.0, 0.05, 0.4]}}, "dielectric_response": {"method": "Perturbation theory in r²SCAN+rVV10 by our DFT code, on a shifted 2×2×2 mesh, with the ions' part from the harmonic modes at Γ. One soft mode can dominate that part in a cell, so these are medians over every cell.", "known_error": "These weren't themselves checked against measurements. In 356 oxide cells both constants were a median 2% above those of a method in VASP, whose static constant erred by about 25% against measured oxides. That one was 1.6 to 1.8 times too high for five of nine films with much La or Zr, and only 0.4 to 0.6 of the four highest measured constants, those of Nb₂O₅, SrTa₂O₆, LaLuO₃ and a bismuth borate.", "electronic_dielectric_constant": 4.23, "static_dielectric_constant": 18.9, "mean_born_charges_e": {"Ga": 3.36, "O": -2.39, "Ta": 6.07, "Ti": 4.89}}, "run_times": ["r²SCAN+rVV10 relaxation, perturbation theory with a field and Allen–Feldman sums in our DFT code, 6 runs (97 to 103 atoms): 491 to 619 s each on 16 vCPUs (AMD EPYC)."]}